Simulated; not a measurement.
{"formula": "SrCaAg2", "space_group": "P4/mmm", "property": "relaxed structure and formation energy", "method": {"name": "r²SCAN", "program": "dft", "known_error": "On alloys and other crystals with few anions or none in our tests, it missed measured formation enthalpies by 0.05 eV per atom and volumes by 1.5% on average. Its competing phases and elements may have used any of our builds. Put on one zero, their energies agreed within 0.13 meV per atom in nine of ten, but about one magnetic run in fifty ended in another state."}, "notes": ["A learned potential took the relaxation's first steps, and DFT finished it. No distortion of lower symmetry was looked for, except any that an order of spins or orbitals brings, so the crystal may be unstable against one.", "The hull is built from a list of measured and predicted phases of these elements, in the same method. Most of those were relaxed by a learned potential and then loosely by DFT, which in a few left the potential's cell as it was.", "In our tests the cohesive energies of 22 transition metals missed by 0.4 eV per atom on average, and a compound carries its elements' errors in proportion.", "The states at the Fermi level are averaged over about 0.1 eV.", "The formation energy is relative to fcc Sr (ferromagnetic in r²SCAN, unlike the real metal; the moments lower that metal by about 8 meV per Sr atom), fcc Ca and fcc Ag."], "structure": {"cell": {"a": 3.815, "c": 7.501}, "sites": [["Sr", "1a", 0, 0, 0], ["Ca", "1b", 0, 0, 0.5], ["Ag", "2h", 0.5, 0.5, 0.2802]], "relaxed_in": "r²SCAN", "before_relaxation": {"source": "a calculated one from the Alexandria database", "space_group": "P4/mmm", "cell": {"a": 3.859, "c": 7.518}, "sites": [["Sr", "1a", 0, 0, 0], ["Ca", "1b", 0, 0, 0.5], ["Ag", "2h", 0.5, 0.5, 0.2785]]}}, "values": {"formation_energy_eV_per_atom": -0.253, "energy_above_hull_meV_per_atom": 45, "cohesive_energy_eV_per_atom": 2.66, "band_gap_eV": 0.0, "states_at_fermi_level_per_eV_per_atom": 0.77, "unenhanced_sommerfeld_coefficient_mJ_per_K2_per_mol_of_atoms": 1.81, "density_g_per_cm3": 5.22, "volume_Å3_per_atom": 27.29, "magnetic_order": "none", "dimensions_of_bonding": 3, "is_polar": false, "nearest_neighbours_Å": {"Ca–Ag": 3.16, "Sr–Ag": 3.42}, "neighbours": {"Sr": "8 Ag at 3.42 Å, 2 Ca at 3.75 Å and 4 Sr at 3.81 Å", "Ca": "8 Ag at 3.16 Å and 2 Sr at 3.75 Å", "Ag": "4 Ca at 3.16 Å, 1 Ag at 3.30 Å and 4 Sr at 3.42 Å"}, "shortest_distances_of_other_pairs_Å": {"Ca–Ca": 3.81}, "lowest_mixture_of_other_formulas": [{"formula": "CaAg", "space_group": "Pnma", "share_of_atoms": 0.5, "formation_energy_eV_per_atom": -0.308, "structure_is_by_analogy": true}, {"formula": "SrAg", "space_group": "Pnma", "share_of_atoms": 0.5, "formation_energy_eV_per_atom": -0.29, "structure_is_from": "the Materials Project"}], "energy_above_that_mixture_meV_per_atom": 45}, "notes_on_the_results": {"notes": ["Another structure of this formula, one from Alexandria in space group Amm2, lies 33 meV per atom below the crystal. That structure has a formation energy of −0.286 eV per atom and 29.1 Å³ per atom, and is listed with 4 atoms in its primitive cell. On its own mesh of k-points, that structure's gap is zero in r²SCAN.", "The CaAg in the mixture lies 2 meV per atom below a measured form, which is in space group Cmcm (COD 1509163).", "No lower state came from starting with parallel spins."]}, "run_times": {"relaxation_and_ground_state": ["The learned potential PET-MAD, first guess at the structure, which DFT may not use (4 atoms): 15 s on 4 vCPUs (Intel Xeon).", "r²SCAN single point, 4 runs (4 atoms): from 6 s to 14 s (both of those: 294 k-points, spin-polarised, light settings) on 4 vCPUs, summing to 40 s.", "r²SCAN relaxation (4 atoms, 384 k-points, 5 steps): 21 s on 4 vCPUs (Intel Xeon).", "r²SCAN relaxation (4 atoms, 1,960 k-points, 4 steps): 17 s on 16 vCPUs (Intel Xeon).", "r²SCAN single point with band energies (4 atoms, 400 k-points, bands at 175 k-points): 19 s on 4 vCPUs (Intel Xeon).", "Together these used 11 vCPU-minutes."]}}